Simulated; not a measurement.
{"formula": "CrCo3P4", "space_group": "Pm", "property": "electric field gradients and quadrupole couplings", "method": {"name": "r²SCAN", "program": "dft", "known_error": "In our tests on 74 crystals, none a known magnet or with a U, 83 quadrupole couplings lay typically 10% from the measured ones, but small ones can be far off, and in four salts with nearly degenerate d orbitals Fe's Mössbauer splittings were mostly 1.6 to 3 times too large."}, "notes": ["The gradients are for atoms at rest. Vzz is the tensor's principal value of largest size. A coupling is the size of eQVzz/h, for the isotope's tabulated quadrupole moment Q (Stone, IAEA, INDC(NDS)-0833, 2021). A site's number counts its element's sites in the structure's order.", "At Cr, P1, P2, P3 and P4, a coarser mesh of k-points may change the gradient by up to a quarter, or by 0.04 × 10²¹ V/m² where it is small.", "The gradients are those of the magnetic state, whose order, uneven filling of the orbitals or slight distortion can give a site a gradient or an asymmetry that the structure's symmetry forbids. Where it makes a site's atoms differ, the largest is given. An NQR line leaves out the hyperfine field of that order, which would split it.", "The remaining notes are on the crystal's structure and ground state.", "r²SCAN puts the magnetic metals Cr, Fe and Co too low in energy beside many of their compounds, so one that has been made can seem unstable, most of all where that element is among its competing phases."], "caution": "Some of these results are doubtful; see the notes after them.", "values": {"sites": {"Cr": {"Vzz_1e21_V_per_m2": 5.24, "asymmetry": 0.63, "isotope": "53Cr", "quadrupole_coupling_size_MHz": 19.0, "highest_NQR_line_MHz": 10.1}, "Co1": {"Vzz_1e21_V_per_m2": -2.55, "asymmetry": 0.31, "Vzz_axis": "along a", "isotope": "59Co", "quadrupole_coupling_size_MHz": 25.9, "highest_NQR_line_MHz": 5.5}, "Co2": {"Vzz_1e21_V_per_m2": 1.18, "asymmetry": 0.06, "Vzz_axis": "at 81° to its shortest bond (to P)", "isotope": "59Co", "quadrupole_coupling_size_MHz": 12.0, "highest_NQR_line_MHz": 2.57}, "Co3": {"Vzz_1e21_V_per_m2": 2.65, "asymmetry": 0.36, "Vzz_axis": "at 50° to its shortest bond (to P)", "isotope": "59Co", "quadrupole_coupling_size_MHz": 26.9, "highest_NQR_line_MHz": 5.69}, "P1": {"Vzz_1e21_V_per_m2": -4.38, "asymmetry": 0.29}, "P2": {"Vzz_1e21_V_per_m2": -6.96, "asymmetry": 0.67}, "P3": {"Vzz_1e21_V_per_m2": 2.8, "asymmetry": 0.35}, "P4": {"Vzz_1e21_V_per_m2": 5.67, "asymmetry": 1.0}}}, "structure": {"cell": {"a": 5.082, "b": 3.19, "c": 5.669, "beta": 90.32}, "sites": [["Cr", "1a", 0, 0, 0], ["Co", "1a", 0.4966, 0, 0.1077], ["Co", "1b", 0.4976, 0.5, 0.5134], ["Co", "1b", 0.9989, 0.5, 0.6007], ["P", "1a", 0.182, 0, 0.3796], ["P", "1a", 0.6908, 0, 0.7262], ["P", "1b", 0.3072, 0.5, 0.8812], ["P", "1b", 0.7997, 0.5, 0.2341]], "relaxed_in": "r²SCAN", "starting_structure": "a calculated one, made by putting other elements into a structure from the Materials Project or the Crystallography Open Database and relaxing it with the learned potential PET-OMat"}, "ground_state": {"method": "r²SCAN", "program": "dft", "energy_above_hull_meV_per_atom": 21, "magnetic_order": "antiferromagnetic"}, "notes_on_the_results": {"notes": ["By Löwdin's projections, Co1's d orbitals hold 7.99 electrons, and dxy + dx²−y² − (dxz + dyz)/2 − dz² is +0.04, with z along the axis of Vzz; Co2's d orbitals hold 8.00 electrons, and dxy + dx²−y² − (dxz + dyz)/2 − dz² is +0.08, with z along the axis of Vzz; Co3's d orbitals hold 8.00 electrons, and dxy + dx²−y² − (dxz + dyz)/2 − dz² is +0.09, with z along the axis of Vzz. These counts move charge from anions to cations, so they compare only between sites with like neighbours, and to about 0.03 electron. A positive imbalance makes Vzz more positive, but uneven p orbitals, which aren't counted, often outweigh it.", "Where the asymmetry is near 1, Vzz's sign and axis say little.", "The remaining notes are on the crystal's structure and ground state.", "Only some starts reach its moments, and DFT often gives such a metal moments that the real one lacks, so this one's may not be real."]}, "run_times": {"this_property": ["r²SCAN single point with electric field gradients, 2 runs (16 atoms, spin-polarised): 3.2 min (500 k-points) and 6.7 min (1,089 k-points) on 16 vCPUs (AMD EPYC).", "r²SCAN single point (16 atoms, 500 k-points, spin-polarised): 3.5 min on 16 vCPUs (AMD EPYC).", "Together these used 3.6 vCPU-hours."]}}